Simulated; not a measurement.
{"material": "amorphous Zn₀.₇Al₀.₃O₁.₁₅ on GaN", "family": "amorphous insulators on GaN and silicon carbide", "design": {"channel": "GaN", "host": "Zn", "guest": "Al", "share": 0.3, "nitrogen": 0}, "what": "one periodic stack of amorphous Zn₀.₇Al₀.₃O₁.₁₅ and GaN(0001), with two interfaces", "formula": "Al20Ga120Zn46H18N120O85", "method": "Quenched from the melt with the learned potential PET-MAD, and partly relaxed in r²SCAN with the channel's inner planes held. The barriers use this stack's line-up, HSE06 edges for the channel, and dielectric-dependent PBE0 edges for the vibrating glass. The channel is two mirrored halves, whose backs are capped with hydrogen and face each other across a gap.", "check_against_measurements": {"summary": "Barriers for holes were compared with 18 photoemission values from three groups, mostly of simple oxides on GaN. A change of insulator within one group's values was 0.63 eV off, against 1.03 eV for predicting no change, but among the metal oxides alone it was hardly better than predicting no change. Barriers for electrons failed the same check (1.6 eV off, no better than no change), and oxynitrides, the interface's own dipole and the other properties are unchecked.", "properties": {"barrier for holes": {"bar": "missed, with an error in a change of 0.63 eV, where 0.5 was allowed and predicting no change gives 1.03", "least_change_taken_as_resolved": "0.65 eV"}}, "failed": {"barrier for electrons": "an error in a change of 1.63 eV, against a bar of 0.50 and 1.60 for predicting no change"}}, "known_limit": "Against 12 measured cases on GaN and SiC, ten of this method's conduction edges were within about 0.8 eV, as often high as low. MgO's was about 3 eV too low, and that of an oxide of Al and Ti 1.5 eV too high. So a change in the barrier for electrons between insulators was no better than predicting none.", "caveats": ["By our own rule, a cell is partly crystallised if its cations' strongest Bragg peak is over half a perfect crystal's. Glassy ones have 0.15 to 0.4 of it, and some lie between.", "The hybrid's gaps of these glasses can miss those of real films by about 2 eV either way. Silica's is 9.9 eV against a measured 8.9 (Afanas'ev and Stesmans, 2000), and MgO's barriers on GaN are 2.3 eV for holes and 0.1 for electrons, against a measured 1.2 and 2.8 (Supardan and colleagues, 2019)."], "against_photoemission": "This very pair wasn't compared. In the check's ZnO on GaN, the barrier for holes is 0.71 eV below one group's measured value. This design may miss by another amount.", "quench_ps": 14.1, "partly_crystallised": false, "strongest_bragg_peak_of_the_cations": 0.204, "barriers_ev": {"electrons": 0.537, "holes": 0.763}, "r2scan_gap_at_one_k_point_ev": 1.75, "largest_force_left_ev_angstrom": 0.06, "structure_from_learned_potential": {"lattice_angstrom": [[9.567, 5.524, 0.0], [-9.567, 5.524, 0.0], [0.0, 0.0, 48.638]], "sites_fractional": [["Ga", 0.0019, 0.5022, 0.5747], ["Ga", 0.1623, 0.8354, 0.5756], ["Ga", 0.0002, 0.0052, 0.5751], ["Ga", 0.1691, 0.3369, 0.5754], ["Ga", 0.3348, 0.669, 0.5786], ["Ga", 0.3366, 0.1685, 0.5767], ["Ga", 0.5011, 0.4977, 0.5779], ["Ga", 0.6624, 0.833, 0.5805], ["Ga", 0.4988, 0.0014, 0.5752], ["Ga", 0.6703, 0.3353, 0.5759], ["Ga", 0.8312, 0.6689, 0.5755], ["Ga", 0.8306, 0.1665, 0.5779], ["N", 0.1702, 0.6703, 0.564], ["N", 0.3315, 0.0006, 0.5632], ["N", 0.1716, 0.1716, 0.5631], ["N", 0.3359, 0.5045, 0.5644], ["N", 0.4987, 0.8331, 0.5643], ["N", 0.5024, 0.3333, 0.5634], ["N", 0.6626, 0.6688, 0.5645], ["N", 0.8272, 0.9988, 0.5647], ["N", 0.6666, 0.167, 0.5634], ["N", 0.8354, 0.5027, 0.5628], ["N", 0.9978, 0.8361, 0.5625], ["N", 0.9988, 0.332, 0.5633], ["Ga", 0.1681, 0.6675, 0.5235], ["Ga", 0.3331, 0.0004, 0.5232], ["Ga", 0.1677, 0.1673, 0.5232], ["Ga", 0.3343, 0.5013, 0.5239], ["Ga", 0.5002, 0.8326, 0.524], ["Ga", 0.5003, 0.3335, 0.5235], ["Ga", 0.6656, 0.6675, 0.5241], ["Ga", 0.8313, 0.9992, 0.5242], ["Ga", 0.6672, 0.1669, 0.5234], ["Ga", 0.8334, 0.5004, 0.523], ["Ga", 0.9997, 0.8335, 0.5229], ["Ga", 0.9993, 0.3323, 0.5233], ["N", 0.0, 0.5, 0.5103], ["N", 0.1667, 0.8333, 0.5103], ["N", 0.0, 0.0, 0.5103], ["N", 0.1667, 0.3333, 0.5103], ["N", 0.3333, 0.6667, 0.5103], ["N", 0.3333, 0.1667, 0.5103], ["N", 0.5, 0.5, 0.5103], ["N", 0.6667, 0.8333, 0.5103], ["N", 0.5, 0.0, 0.5103], ["N", 0.6667, 0.3333, 0.5103], ["N", 0.8333, 0.6667, 0.5103], ["N", 0.8333, 0.1667, 0.5103], ["Ga", 0.0, 0.5, 0.4701], ["Ga", 0.1667, 0.8333, 0.4701], ["Ga", 0.0, 0.0, 0.4701], ["Ga", 0.1667, 0.3333, 0.4701], ["Ga", 0.3333, 0.6667, 0.4701], ["Ga", 0.3333, 0.1667, 0.4701], ["Ga", 0.5, 0.5, 0.4701], ["Ga", 0.6667, 0.8333, 0.4701], ["Ga", 0.5, 0.0, 0.4701], ["Ga", 0.6667, 0.3333, 0.4701], ["Ga", 0.8333, 0.6667, 0.4701], ["Ga", 0.8333, 0.1667, 0.4701], ["N", 0.1667, 0.6667, 0.4569], ["N", 0.3333, 1.0, 0.4569], ["N", 0.1667, 0.1667, 0.4569], ["N", 0.3333, 0.5, 0.4569], ["N", 0.5, 0.8333, 0.4569], ["N", 0.5, 0.3333, 0.4569], ["N", 0.6667, 0.6667, 0.4569], ["N", 0.8333, 1.0, 0.4569], ["N", 0.6667, 0.1667, 0.4569], ["N", 0.8333, 0.5, 0.4569], ["N", 0.0, 0.8333, 0.4569], ["N", 1.0, 0.3333, 0.4569], ["Ga", 0.1667, 0.6667, 0.4167], ["Ga", 0.3333, 1.0, 0.4167], ["Ga", 0.1667, 0.1667, 0.4167], ["Ga", 0.3333, 0.5, 0.4167], ["Ga", 0.5, 0.8333, 0.4167], ["Ga", 0.5, 0.3333, 0.4167], ["Ga", 0.6667, 0.6667, 0.4167], ["Ga", 0.8333, 1.0, 0.4167], ["Ga", 0.6667, 0.1667, 0.4167], ["Ga", 0.8333, 0.5, 0.4167], ["Ga", 0.0, 0.8333, 0.4167], ["Ga", 1.0, 0.3333, 0.4167], ["N", 0.0, 0.5, 0.4035], ["N", 0.1667, 0.8333, 0.4035], ["N", 0.0, 0.0, 0.4035], ["N", 0.1667, 0.3333, 0.4035], ["N", 0.3333, 0.6667, 0.4035], ["N", 0.3333, 0.1667, 0.4035], ["N", 0.5, 0.5, 0.4035], ["N", 0.6667, 0.8333, 0.4035], ["N", 0.5, 0.0, 0.4035], ["N", 0.6667, 0.3333, 0.4035], ["N", 0.8333, 0.6667, 0.4035], ["N", 0.8333, 0.1667, 0.4035], ["Ga", 0.0, 0.5, 0.3633], ["Ga", 0.1667, 0.8333, 0.3633], ["Ga", 0.0, 0.0, 0.3633], ["Ga", 0.1667, 0.3333, 0.3633], ["Ga", 0.3333, 0.6667, 0.3633], ["Ga", 0.3333, 0.1667, 0.3633], ["Ga", 0.5, 0.5, 0.3633], ["Ga", 0.6667, 0.8333, 0.3633], ["Ga", 0.5, 0.0, 0.3633], ["Ga", 0.6667, 0.3333, 0.3633], ["Ga", 0.8333, 0.6667, 0.3633], ["Ga", 0.8333, 0.1667, 0.3633], ["N", 0.1667, 0.6667, 0.3501], ["N", 0.3333, 1.0, 0.3501], ["N", 0.1667, 0.1667, 0.3501], ["N", 0.3333, 0.5, 0.3501], ["N", 0.5, 0.8333, 0.3501], ["N", 0.5, 0.3333, 0.3501], ["N", 0.6667, 0.6667, 0.3501], ["N", 0.8333, 1.0, 0.3501], ["N", 0.6667, 0.1667, 0.3501], ["N", 0.8333, 0.5, 0.3501], ["N", 0.0, 0.8333, 0.3501], ["N", 1.0, 0.3333, 0.3501], ["H", 0.3333, 1.0, 0.3291], ["H", 0.1667, 0.1667, 0.3291], ["H", 0.3333, 0.5, 0.3291], ["H", 0.5, 0.8333, 0.3291], ["H", 0.6667, 0.6667, 0.3291], ["H", 0.6667, 0.1667, 0.3291], ["H", 0.8333, 0.5, 0.3291], ["H", 0.0, 0.8333, 0.3291], ["H", 1.0, 0.3333, 0.3291], ["Ga", 0.0006, 0.498, 0.9987], ["Ga", 0.1659, 0.8328, 0.9993], ["Ga", 1.0, 0.999, 0.0008], ["Ga", 0.1689, 0.3324, 0.0012], ["Ga", 0.3326, 0.6639, 0.0006], ["Ga", 0.3332, 0.1669, 0.0002], ["Ga", 0.5009, 0.5001, 0.9998], ["Ga", 0.6682, 0.8304, 0.9999], ["Ga", 0.5032, 0.0019, 0.9991], ["Ga", 0.6667, 0.3273, 0.0015], ["Ga", 0.8354, 0.6655, 0.0002], ["Ga", 0.8339, 0.1672, 0.002], ["N", 0.1661, 0.6648, 0.0124], ["N", 0.3349, 0.9994, 0.0123], ["N", 0.1663, 0.1654, 0.0137], ["N", 0.336, 0.5, 0.0137], ["N", 0.4998, 0.8321, 0.0124], ["N", 0.5017, 0.3343, 0.0129], ["N", 0.6676, 0.6641, 0.0131], ["N", 0.8327, 0.9988, 0.0135], ["N", 0.6665, 0.163, 0.0147], ["N", 0.8346, 0.4974, 0.0127], ["N", 0.0001, 0.8321, 0.0135], ["N", 0.002, 0.3344, 0.0133], ["Ga", 0.1664, 0.6664, 0.053], ["Ga", 0.3338, 0.9998, 0.0529], ["Ga", 0.1666, 0.1663, 0.0536], ["Ga", 0.3341, 0.5003, 0.0537], ["Ga", 0.5002, 0.8336, 0.053], ["Ga", 0.5001, 0.3337, 0.0533], ["Ga", 0.6668, 0.6662, 0.0533], ["Ga", 0.8332, 0.9995, 0.0536], ["Ga", 0.6662, 0.1659, 0.0541], ["Ga", 0.8341, 0.4999, 0.0532], ["Ga", 0.0002, 0.8332, 0.0534], ["Ga", 0.0005, 0.3341, 0.0535], ["N", 0.0, 0.5, 0.0666], ["N", 0.1667, 0.8333, 0.0666], ["N", 0.0, 0.0, 0.0666], ["N", 0.1667, 0.3333, 0.0666], ["N", 0.3333, 0.6667, 0.0666], ["N", 0.3333, 0.1667, 0.0666], ["N", 0.5, 0.5, 0.0666], ["N", 0.6667, 0.8333, 0.0666], ["N", 0.5, 0.0, 0.0666], ["N", 0.6667, 0.3333, 0.0666], ["N", 0.8333, 0.6667, 0.0666], ["N", 0.8333, 0.1667, 0.0666], ["Ga", 0.0, 0.5, 0.1068], ["Ga", 0.1667, 0.8333, 0.1068], ["Ga", 0.0, 0.0, 0.1068], ["Ga", 0.1667, 0.3333, 0.1068], ["Ga", 0.3333, 0.6667, 0.1068], ["Ga", 0.3333, 0.1667, 0.1068], ["Ga", 0.5, 0.5, 0.1068], ["Ga", 0.6667, 0.8333, 0.1068], ["Ga", 0.5, 0.0, 0.1068], ["Ga", 0.6667, 0.3333, 0.1068], ["Ga", 0.8333, 0.6667, 0.1068], ["Ga", 0.8333, 0.1667, 0.1068], ["N", 0.1667, 0.6667, 0.12], ["N", 0.3333, 1.0, 0.12], ["N", 0.1667, 0.1667, 0.12], ["N", 0.3333, 0.5, 0.12], ["N", 0.5, 0.8333, 0.12], ["N", 0.5, 0.3333, 0.12], ["N", 0.6667, 0.6667, 0.12], ["N", 0.8333, 1.0, 0.12], ["N", 0.6667, 0.1667, 0.12], ["N", 0.8333, 0.5, 0.12], ["N", 0.0, 0.8333, 0.12], ["N", 1.0, 0.3333, 0.12], ["Ga", 0.1667, 0.6667, 0.1602], ["Ga", 0.3333, 1.0, 0.1602], ["Ga", 0.1667, 0.1667, 0.1602], ["Ga", 0.3333, 0.5, 0.1602], ["Ga", 0.5, 0.8333, 0.1602], ["Ga", 0.5, 0.3333, 0.1602], ["Ga", 0.6667, 0.6667, 0.1602], ["Ga", 0.8333, 1.0, 0.1602], ["Ga", 0.6667, 0.1667, 0.1602], ["Ga", 0.8333, 0.5, 0.1602], ["Ga", 0.0, 0.8333, 0.1602], ["Ga", 1.0, 0.3333, 0.1602], ["N", 0.0, 0.5, 0.1734], ["N", 0.1667, 0.8333, 0.1734], ["N", 0.0, 0.0, 0.1734], ["N", 0.1667, 0.3333, 0.1734], ["N", 0.3333, 0.6667, 0.1734], ["N", 0.3333, 0.1667, 0.1734], ["N", 0.5, 0.5, 0.1734], ["N", 0.6667, 0.8333, 0.1734], ["N", 0.5, 0.0, 0.1734], ["N", 0.6667, 0.3333, 0.1734], ["N", 0.8333, 0.6667, 0.1734], ["N", 0.8333, 0.1667, 0.1734], ["Ga", 0.0, 0.5, 0.2136], ["Ga", 0.1667, 0.8333, 0.2136], ["Ga", 0.0, 0.0, 0.2136], ["Ga", 0.1667, 0.3333, 0.2136], ["Ga", 0.3333, 0.6667, 0.2136], ["Ga", 0.3333, 0.1667, 0.2136], ["Ga", 0.5, 0.5, 0.2136], ["Ga", 0.6667, 0.8333, 0.2136], ["Ga", 0.5, 0.0, 0.2136], ["Ga", 0.6667, 0.3333, 0.2136], ["Ga", 0.8333, 0.6667, 0.2136], ["Ga", 0.8333, 0.1667, 0.2136], ["N", 0.1667, 0.6667, 0.2268], ["N", 0.3333, 1.0, 0.2268], ["N", 0.1667, 0.1667, 0.2268], ["N", 0.3333, 0.5, 0.2268], ["N", 0.5, 0.8333, 0.2268], ["N", 0.5, 0.3333, 0.2268], ["N", 0.6667, 0.6667, 0.2268], ["N", 0.8333, 1.0, 0.2268], ["N", 0.6667, 0.1667, 0.2268], ["N", 0.8333, 0.5, 0.2268], ["N", 0.0, 0.8333, 0.2268], ["N", 1.0, 0.3333, 0.2268], ["H", 0.3333, 1.0, 0.2477], ["H", 0.1667, 0.1667, 0.2477], ["H", 0.3333, 0.5, 0.2477], ["H", 0.5, 0.8333, 0.2477], ["H", 0.6667, 0.6667, 0.2477], ["H", 0.6667, 0.1667, 0.2477], ["H", 0.8333, 0.5, 0.2477], ["H", 0.0, 0.8333, 0.2477], ["H", 1.0, 0.3333, 0.2477], ["Zn", 0.6677, 0.6415, 0.9396], ["O", 0.4851, 0.2122, 0.9113], ["O", 0.9721, 0.6176, 0.6577], ["Al", 0.9672, 0.9227, 0.8289], ["Zn", 0.6713, 0.3702, 0.6968], ["O", 0.4817, 0.4646, 0.6149], ["Al", 0.6666, 0.0661, 0.753], ["Al", 0.1873, 0.5296, 0.8441], ["O", 0.2563, 0.6389, 0.7545], ["Al", 0.5704, 0.6089, 0.6939], ["O", 0.4266, 0.4955, 0.6717], ["Zn", 0.679, 0.8611, 0.9019], ["O", 0.1297, 0.9604, 0.8143], ["O", 0.9162, 0.8826, 0.6614], ["Al", 0.8447, 0.2864, 0.7886], ["Zn", 0.158, 0.3119, 0.7948], ["O", 0.5783, 0.2511, 0.6634], ["O", 0.7827, 0.4939, 0.8735], ["Zn", 0.3668, 0.3035, 0.6905], ["O", 0.7612, 0.2892, 0.9158], ["O", 0.8412, 0.1986, 0.6159], ["O", 0.8504, 0.149, 0.7601], ["O", 0.8453, 0.8831, 0.8023], ["Al", 0.6626, 0.1917, 0.8416], ["O", 0.6737, 0.215, 0.7704], ["Zn", 0.9907, 0.4857, 0.6808], ["O", 0.3346, 0.1895, 0.963], ["O", 0.3282, 0.3982, 0.7692], ["Zn", 0.1099, 0.7768, 0.8209], ["Zn", 0.0992, 0.0011, 0.8772], ["Zn", 0.8433, 0.1912, 0.8959], ["O", 0.3305, 0.6529, 0.9612], ["O", 0.0165, 0.4993, 0.6131], ["O", 0.5011, 0.3152, 0.7201], ["Al", 0.3353, 0.6396, 0.8963], ["Zn", 0.5067, 0.8356, 0.9473], ["Zn", 0.198, 0.2594, 0.7425], ["Zn", 0.3702, 0.1157, 0.7309], ["Zn", 0.1639, 0.6779, 0.9442], ["O", 0.0262, 0.3607, 0.6606], ["Zn", 0.1734, 0.1757, 0.6277], ["Zn", 0.9102, 0.0151, 0.7722], ["Zn", 0.7473, 0.8906, 0.6521], ["Zn", 0.6614, 0.1668, 0.6375], ["Zn", 0.8276, 0.6787, 0.8812], ["Al", 0.9987, 0.8275, 0.7361], ["Zn", 0.1544, 0.6841, 0.6348], ["O", 0.665, 0.4717, 0.9223], ["O", 0.2617, 0.7869, 0.799], ["O", 0.0126, 0.0214, 0.6121], ["O", 0.2042, 0.6787, 0.9064], ["O", 0.1508, 0.8383, 0.6139], ["O", 0.9353, 0.4578, 0.7727], ["Zn", 0.3237, 0.9928, 0.6312], ["O", 0.3782, 0.1294, 0.7759], ["O", 0.2911, 0.4709, 0.9117], ["Zn", 0.4592, 0.8494, 0.8073], ["O", 0.0242, 0.2391, 0.9112], ["Al", 0.5126, 0.1059, 0.7873], ["Zn", 0.6852, 0.71, 0.7917], ["O", 0.4909, 0.7524, 0.9122], ["Al", 0.0053, 0.3407, 0.6257], ["Zn", 0.0012, 0.5372, 0.7327], ["Al", 0.3878, 0.1501, 0.881], ["O", 0.3403, 0.6331, 0.8614], ["O", 0.4935, 0.0007, 0.6135], ["O", 0.7952, 0.1652, 0.8578], ["Zn", 0.2807, 0.554, 0.7206], ["O", 0.5643, 0.2329, 0.8645], ["Al", 0.6583, 0.3497, 0.8955], ["O", 0.0894, 0.6203, 0.8479], ["O", 0.6714, 0.8232, 0.9619], ["O", 0.3446, 0.6792, 0.6189], ["Zn", 0.8817, 0.7067, 0.6794], ["Zn", 0.0956, 0.2713, 0.6833], ["Zn", 0.07, 0.021, 0.6884], ["Zn", 0.5203, 0.3337, 0.6342], ["O", 0.8323, 0.6544, 0.962], ["O", 0.1489, 0.8238, 0.9618], ["O", 0.6094, 0.977, 0.6592], ["O", 0.8762, 0.8914, 0.7377], ["O", 0.993, 0.0673, 0.8491], ["O", 0.6626, 0.2979, 0.9639], ["Zn", 0.3719, 0.5224, 0.6353], ["O", 0.2016, 0.1952, 0.6661], ["Zn", 0.8391, 0.0045, 0.9478], ["Al", 0.8426, 0.5657, 0.7761], ["O", 0.721, 0.032, 0.9204], ["Zn", 0.1977, 0.0656, 0.9403], ["Zn", 0.91, 0.2376, 0.7209], ["O", 0.206, 0.496, 0.8093], ["Al", 0.1787, 0.3135, 0.8907], ["O", 0.8348, 0.6709, 0.6128], ["O", 0.6711, 0.7936, 0.6893], ["O", 0.5024, 0.9581, 0.7687], ["Zn", 0.0113, 0.3273, 0.9447], ["Zn", 0.3025, 0.8376, 0.7553], ["Al", 0.7843, 0.9318, 0.7115], ["O", 0.7727, 0.7634, 0.9085], ["O", 0.8364, 0.1787, 0.9636], ["O", 0.5263, 0.7281, 0.7969], ["O", 0.9977, 0.4943, 0.9591], ["O", 0.5412, 0.0557, 0.8199], ["O", 0.3753, 0.9503, 0.7165], ["O", 0.9937, 0.9957, 0.9629], ["O", 0.1073, 0.3547, 0.8599], ["O", 0.3213, 0.8451, 0.6558], ["O", 0.2735, 0.9769, 0.8714], ["Zn", 0.1302, 0.5911, 0.7869], ["Zn", 0.9741, 0.8186, 0.9434], ["O", 0.9638, 0.8148, 0.8566], ["O", 0.0833, 0.9388, 0.9147], ["Zn", 0.9795, 0.8457, 0.6271], ["O", 0.4849, 0.5043, 0.9604], ["O", 0.1806, 0.359, 0.9637], ["O", 0.4703, 0.5757, 0.7245], ["Zn", 0.5045, 0.3183, 0.9441], ["Zn", 0.8419, 0.5146, 0.6281], ["O", 0.1219, 0.3539, 0.7204], ["Al", 0.6819, 0.159, 0.9441], ["O", 0.1511, 0.6174, 0.7039], ["Zn", 0.2182, 0.8111, 0.6931], ["Zn", 0.512, 0.4531, 0.7492], ["O", 0.7029, 0.562, 0.6909], ["O", 0.9228, 0.0893, 0.6978], ["Al", 0.1967, 0.0329, 0.7823], ["O", 0.9177, 0.6415, 0.8076], ["O", 0.2196, 0.1412, 0.7169], ["O", 0.341, 0.1628, 0.6157], ["O", 0.1504, 0.9044, 0.7566], ["O", 0.1604, 0.342, 0.6141], ["O", 0.6732, 0.5472, 0.7746], ["O", 0.9216, 0.6513, 0.7451], ["O", 0.1136, 0.1338, 0.7761], ["O", 0.6863, 0.3435, 0.6139], ["O", 0.629, 0.8353, 0.6185], ["Al", 0.9591, 0.2031, 0.843], ["Al", 0.4836, 0.8575, 0.6335], ["Zn", 0.816, 0.4729, 0.9449], ["Zn", 0.527, 0.9722, 0.6936], ["Zn", 0.3735, 0.5866, 0.7781], ["O", 0.0554, 0.8383, 0.7015], ["O", 0.6688, 0.9958, 0.7214], ["O", 0.8508, 0.373, 0.7099], ["O", 0.7741, 0.329, 0.8191], ["Al", 0.3286, 0.4958, 0.948], ["O", 0.5348, 0.0109, 0.9611], ["Zn", 0.8747, 0.5127, 0.8387], ["O", 0.959, 0.2425, 0.8081], ["O", 0.2601, 0.213, 0.8835], ["Zn", 0.1863, 0.7819, 0.8763]]}, "structure_after_r2scan": {"lattice_angstrom": [[9.567, 5.524, 0.0], [-9.567, 5.524, 0.0], [0.0, 0.0, 48.638]], "sites_fractional": [["Ga", 0.0038, 0.5049, 0.575], ["Ga", 0.1637, 0.837, 0.5759], ["Ga", 0.0025, 0.0074, 0.5753], ["Ga", 0.1703, 0.339, 0.5756], ["Ga", 0.3369, 0.6712, 0.5789], ["Ga", 0.338, 0.1703, 0.5771], ["Ga", 0.5021, 0.4992, 0.5782], ["Ga", 0.6642, 0.8355, 0.5807], ["Ga", 0.5006, 0.0036, 0.5753], ["Ga", 0.6721, 0.3378, 0.5764], ["Ga", 0.8328, 0.6711, 0.5759], ["Ga", 0.8327, 0.1694, 0.5783], ["N", 0.1721, 0.6724, 0.5641], ["N", 0.3329, 0.0025, 0.5634], ["N", 0.1735, 0.1741, 0.5632], ["N", 0.3374, 0.5065, 0.5645], ["N", 0.5007, 0.8354, 0.5644], ["N", 0.5039, 0.3352, 0.5636], ["N", 0.6639, 0.6705, 0.5648], ["N", 0.8295, 0.0013, 0.5649], ["N", 0.6686, 0.1695, 0.5636], ["N", 0.8371, 0.5049, 0.563], ["N", 0.9995, 0.8381, 0.5625], ["N", 0.0004, 0.3346, 0.5633], ["Ga", 0.1684, 0.6678, 0.5237], ["Ga", 0.3332, 0.0006, 0.5234], ["Ga", 0.1681, 0.1678, 0.5233], ["Ga", 0.3345, 0.5015, 0.5241], ["Ga", 0.5004, 0.8329, 0.5242], ["Ga", 0.5004, 0.3337, 0.5237], ["Ga", 0.6658, 0.6677, 0.5244], ["Ga", 0.8315, 0.9996, 0.5244], ["Ga", 0.6675, 0.1673, 0.5236], ["Ga", 0.8336, 0.5006, 0.5232], ["Ga", 0.9998, 0.8337, 0.5231], ["Ga", 0.9995, 0.3327, 0.5234], ["N", 0.0, 0.5, 0.5103], ["N", 0.1667, 0.8333, 0.5103], ["N", 0.0, 0.0, 0.5103], ["N", 0.1667, 0.3333, 0.5103], ["N", 0.3333, 0.6667, 0.5103], ["N", 0.3333, 0.1667, 0.5103], ["N", 0.5, 0.5, 0.5103], ["N", 0.6667, 0.8333, 0.5103], ["N", 0.5, 0.0, 0.5103], ["N", 0.6667, 0.3333, 0.5103], ["N", 0.8333, 0.6667, 0.5103], ["N", 0.8333, 0.1667, 0.5103], ["Ga", 0.0, 0.5, 0.4701], ["Ga", 0.1667, 0.8333, 0.4701], ["Ga", 0.0, 0.0, 0.4701], ["Ga", 0.1667, 0.3333, 0.4701], ["Ga", 0.3333, 0.6667, 0.4701], ["Ga", 0.3333, 0.1667, 0.4701], ["Ga", 0.5, 0.5, 0.4701], ["Ga", 0.6667, 0.8333, 0.4701], ["Ga", 0.5, 0.0, 0.4701], ["Ga", 0.6667, 0.3333, 0.4701], ["Ga", 0.8333, 0.6667, 0.4701], ["Ga", 0.8333, 0.1667, 0.4701], ["N", 0.1667, 0.6667, 0.4569], ["N", 0.3333, 1.0, 0.4569], ["N", 0.1667, 0.1667, 0.4569], ["N", 0.3333, 0.5, 0.4569], ["N", 0.5, 0.8333, 0.4569], ["N", 0.5, 0.3333, 0.4569], ["N", 0.6667, 0.6667, 0.4569], ["N", 0.8333, 1.0, 0.4569], ["N", 0.6667, 0.1667, 0.4569], ["N", 0.8333, 0.5, 0.4569], ["N", 0.0, 0.8333, 0.4569], ["N", 1.0, 0.3333, 0.4569], ["Ga", 0.1667, 0.6667, 0.4167], ["Ga", 0.3333, 1.0, 0.4167], ["Ga", 0.1667, 0.1667, 0.4167], ["Ga", 0.3333, 0.5, 0.4167], ["Ga", 0.5, 0.8333, 0.4167], ["Ga", 0.5, 0.3333, 0.4167], ["Ga", 0.6667, 0.6667, 0.4167], ["Ga", 0.8333, 1.0, 0.4167], ["Ga", 0.6667, 0.1667, 0.4167], ["Ga", 0.8333, 0.5, 0.4167], ["Ga", 0.0, 0.8333, 0.4167], ["Ga", 1.0, 0.3333, 0.4167], ["N", 0.0, 0.5, 0.4035], ["N", 0.1667, 0.8333, 0.4035], ["N", 0.0, 0.0, 0.4035], ["N", 0.1667, 0.3333, 0.4035], ["N", 0.3333, 0.6667, 0.4035], ["N", 0.3333, 0.1667, 0.4035], ["N", 0.5, 0.5, 0.4035], ["N", 0.6667, 0.8333, 0.4035], ["N", 0.5, 0.0, 0.4035], ["N", 0.6667, 0.3333, 0.4035], ["N", 0.8333, 0.6667, 0.4035], ["N", 0.8333, 0.1667, 0.4035], ["Ga", 0.0, 0.5, 0.3633], ["Ga", 0.1667, 0.8333, 0.3633], ["Ga", 0.0, 0.0, 0.3633], ["Ga", 0.1667, 0.3333, 0.3633], ["Ga", 0.3333, 0.6667, 0.3633], ["Ga", 0.3333, 0.1667, 0.3633], ["Ga", 0.5, 0.5, 0.3633], ["Ga", 0.6667, 0.8333, 0.3633], ["Ga", 0.5, 0.0, 0.3633], ["Ga", 0.6667, 0.3333, 0.3633], ["Ga", 0.8333, 0.6667, 0.3633], ["Ga", 0.8333, 0.1667, 0.3633], ["N", 0.1667, 0.6667, 0.3501], ["N", 0.3333, 1.0, 0.3501], ["N", 0.1667, 0.1667, 0.3501], ["N", 0.3333, 0.5, 0.3501], ["N", 0.5, 0.8333, 0.3501], ["N", 0.5, 0.3333, 0.3501], ["N", 0.6667, 0.6667, 0.3501], ["N", 0.8333, 1.0, 0.3501], ["N", 0.6667, 0.1667, 0.3501], ["N", 0.8333, 0.5, 0.3501], ["N", 0.0, 0.8333, 0.3501], ["N", 1.0, 0.3333, 0.3501], ["H", 0.3333, 1.0, 0.3291], ["H", 0.1667, 0.1667, 0.3291], ["H", 0.3333, 0.5, 0.3291], ["H", 0.5, 0.8333, 0.3291], ["H", 0.6667, 0.6667, 0.3291], ["H", 0.6667, 0.1667, 0.3291], ["H", 0.8333, 0.5, 0.3291], ["H", 0.0, 0.8333, 0.3291], ["H", 1.0, 0.3333, 0.3291], ["Ga", 0.9979, 0.4957, 0.9989], ["Ga", 0.1669, 0.8331, 0.9994], ["Ga", 0.9984, 0.9961, 0.9991], ["Ga", 0.1667, 0.33, 0.0016], ["Ga", 0.3312, 0.6612, 0.0012], ["Ga", 0.3298, 0.1637, 0.9991], ["Ga", 0.499, 0.4979, 0.9999], ["Ga", 0.6666, 0.8287, 0.0002], ["Ga", 0.5009, 0.9987, 0.9994], ["Ga", 0.6613, 0.3236, 0.0012], ["Ga", 0.8332, 0.6628, 0.999], ["Ga", 0.8314, 0.1659, 0.002], ["N", 0.164, 0.6631, 0.0124], ["N", 0.3343, 0.9983, 0.0126], ["N", 0.1633, 0.1619, 0.0133], ["N", 0.3342, 0.4975, 0.0141], ["N", 0.4983, 0.8299, 0.0127], ["N", 0.4979, 0.3313, 0.0128], ["N", 0.6671, 0.6622, 0.0129], ["N", 0.8323, 0.9981, 0.0132], ["N", 0.6642, 0.1613, 0.0146], ["N", 0.8311, 0.4946, 0.0123], ["N", 0.9985, 0.8295, 0.0127], ["N", 0.9998, 0.3326, 0.0134], ["Ga", 0.166, 0.6663, 0.053], ["Ga", 0.3337, 1.0, 0.0529], ["Ga", 0.1661, 0.1655, 0.0532], ["Ga", 0.3339, 0.4999, 0.0538], ["Ga", 0.5001, 0.8335, 0.0531], ["Ga", 0.4993, 0.3331, 0.0531], ["Ga", 0.6669, 0.6659, 0.0531], ["Ga", 0.8336, 0.9997, 0.0533], ["Ga", 0.6659, 0.1656, 0.0541], ["Ga", 0.8333, 0.4997, 0.0529], ["Ga", 0.9997, 0.8329, 0.0529], ["Ga", 0.0002, 0.3339, 0.0535], ["N", 0.0, 0.5, 0.0666], ["N", 0.1667, 0.8333, 0.0666], ["N", 0.0, 0.0, 0.0666], ["N", 0.1667, 0.3333, 0.0666], ["N", 0.3333, 0.6667, 0.0666], ["N", 0.3333, 0.1667, 0.0666], ["N", 0.5, 0.5, 0.0666], ["N", 0.6667, 0.8333, 0.0666], ["N", 0.5, 0.0, 0.0666], ["N", 0.6667, 0.3333, 0.0666], ["N", 0.8333, 0.6667, 0.0666], ["N", 0.8333, 0.1667, 0.0666], ["Ga", 0.0, 0.5, 0.1068], ["Ga", 0.1667, 0.8333, 0.1068], ["Ga", 0.0, 0.0, 0.1068], ["Ga", 0.1667, 0.3333, 0.1068], ["Ga", 0.3333, 0.6667, 0.1068], ["Ga", 0.3333, 0.1667, 0.1068], ["Ga", 0.5, 0.5, 0.1068], ["Ga", 0.6667, 0.8333, 0.1068], ["Ga", 0.5, 0.0, 0.1068], ["Ga", 0.6667, 0.3333, 0.1068], ["Ga", 0.8333, 0.6667, 0.1068], ["Ga", 0.8333, 0.1667, 0.1068], ["N", 0.1667, 0.6667, 0.12], ["N", 0.3333, 1.0, 0.12], ["N", 0.1667, 0.1667, 0.12], ["N", 0.3333, 0.5, 0.12], ["N", 0.5, 0.8333, 0.12], ["N", 0.5, 0.3333, 0.12], ["N", 0.6667, 0.6667, 0.12], ["N", 0.8333, 1.0, 0.12], ["N", 0.6667, 0.1667, 0.12], ["N", 0.8333, 0.5, 0.12], ["N", 0.0, 0.8333, 0.12], ["N", 1.0, 0.3333, 0.12], ["Ga", 0.1667, 0.6667, 0.1602], ["Ga", 0.3333, 1.0, 0.1602], ["Ga", 0.1667, 0.1667, 0.1602], ["Ga", 0.3333, 0.5, 0.1602], ["Ga", 0.5, 0.8333, 0.1602], ["Ga", 0.5, 0.3333, 0.1602], ["Ga", 0.6667, 0.6667, 0.1602], ["Ga", 0.8333, 1.0, 0.1602], ["Ga", 0.6667, 0.1667, 0.1602], ["Ga", 0.8333, 0.5, 0.1602], ["Ga", 0.0, 0.8333, 0.1602], ["Ga", 1.0, 0.3333, 0.1602], ["N", 0.0, 0.5, 0.1734], ["N", 0.1667, 0.8333, 0.1734], ["N", 0.0, 0.0, 0.1734], ["N", 0.1667, 0.3333, 0.1734], ["N", 0.3333, 0.6667, 0.1734], ["N", 0.3333, 0.1667, 0.1734], ["N", 0.5, 0.5, 0.1734], ["N", 0.6667, 0.8333, 0.1734], ["N", 0.5, 0.0, 0.1734], ["N", 0.6667, 0.3333, 0.1734], ["N", 0.8333, 0.6667, 0.1734], ["N", 0.8333, 0.1667, 0.1734], ["Ga", 0.0, 0.5, 0.2136], ["Ga", 0.1667, 0.8333, 0.2136], ["Ga", 0.0, 0.0, 0.2136], ["Ga", 0.1667, 0.3333, 0.2136], ["Ga", 0.3333, 0.6667, 0.2136], ["Ga", 0.3333, 0.1667, 0.2136], ["Ga", 0.5, 0.5, 0.2136], ["Ga", 0.6667, 0.8333, 0.2136], ["Ga", 0.5, 0.0, 0.2136], ["Ga", 0.6667, 0.3333, 0.2136], ["Ga", 0.8333, 0.6667, 0.2136], ["Ga", 0.8333, 0.1667, 0.2136], ["N", 0.1667, 0.6667, 0.2268], ["N", 0.3333, 1.0, 0.2268], ["N", 0.1667, 0.1667, 0.2268], ["N", 0.3333, 0.5, 0.2268], ["N", 0.5, 0.8333, 0.2268], ["N", 0.5, 0.3333, 0.2268], ["N", 0.6667, 0.6667, 0.2268], ["N", 0.8333, 1.0, 0.2268], ["N", 0.6667, 0.1667, 0.2268], ["N", 0.8333, 0.5, 0.2268], ["N", 0.0, 0.8333, 0.2268], ["N", 1.0, 0.3333, 0.2268], ["H", 0.3333, 1.0, 0.2477], ["H", 0.1667, 0.1667, 0.2477], ["H", 0.3333, 0.5, 0.2477], ["H", 0.5, 0.8333, 0.2477], ["H", 0.6667, 0.6667, 0.2477], ["H", 0.6667, 0.1667, 0.2477], ["H", 0.8333, 0.5, 0.2477], ["H", 0.0, 0.8333, 0.2477], ["H", 1.0, 0.3333, 0.2477], ["Zn", 0.655, 0.6299, 0.939], ["O", 0.4274, 0.123, 0.9155], ["O", 0.9741, 0.6241, 0.6584], ["Al", 0.9668, 0.9389, 0.8284], ["Zn", 0.6777, 0.382, 0.6983], ["O", 0.482, 0.4665, 0.6153], ["Al", 0.6667, 0.079, 0.7539], ["Al", 0.1944, 0.5438, 0.8462], ["O", 0.2379, 0.6517, 0.7573], ["Al", 0.5733, 0.6186, 0.6949], ["O", 0.4317, 0.5039, 0.6723], ["Zn", 0.6864, 0.8612, 0.904], ["O", 0.1339, 0.9898, 0.815], ["O", 0.9182, 0.8898, 0.6619], ["Al", 0.8444, 0.2999, 0.7896], ["Zn", 0.1535, 0.3312, 0.7947], ["O", 0.5854, 0.2598, 0.6645], ["O", 0.8099, 0.5168, 0.8745], ["Zn", 0.3694, 0.3165, 0.6916], ["O", 0.7557, 0.2924, 0.9161], ["O", 0.8446, 0.2041, 0.6162], ["O", 0.8492, 0.1595, 0.7612], ["O", 0.8441, 0.8943, 0.8021], ["Al", 0.667, 0.2124, 0.8427], ["O", 0.6731, 0.2257, 0.7721], ["Zn", 0.9947, 0.4949, 0.6823], ["O", 0.3236, 0.1649, 0.9621], ["O", 0.3283, 0.4185, 0.7708], ["Zn", 0.1753, 0.8509, 0.8308], ["Zn", 0.0982, 0.0036, 0.8773], ["Zn", 0.8424, 0.1937, 0.8965], ["O", 0.3286, 0.6472, 0.9622], ["O", 0.0187, 0.5043, 0.6133], ["O", 0.5075, 0.3303, 0.7215], ["Al", 0.3461, 0.6364, 0.8972], ["Zn", 0.5006, 0.8268, 0.9476], ["Zn", 0.2056, 0.277, 0.7432], ["Zn", 0.377, 0.1304, 0.7312], ["Zn", 0.1614, 0.6672, 0.9457], ["O", 0.0309, 0.3721, 0.6609], ["Zn", 0.1761, 0.1808, 0.6283], ["Zn", 0.9114, 0.0262, 0.7716], ["Zn", 0.7492, 0.8959, 0.6526], ["Zn", 0.6663, 0.1737, 0.6385], ["Zn", 0.8498, 0.7008, 0.882], ["Al", 0.0022, 0.8388, 0.7365], ["Zn", 0.1557, 0.6877, 0.6358], ["O", 0.6307, 0.4467, 0.9203], ["O", 0.2777, 0.8199, 0.8028], ["O", 0.0179, 0.0245, 0.6122], ["O", 0.2299, 0.6899, 0.9095], ["O", 0.1527, 0.84, 0.614], ["O", 0.9308, 0.4624, 0.7722], ["Zn", 0.3248, 0.9952, 0.6311], ["O", 0.3798, 0.1457, 0.7766], ["O", 0.2888, 0.4641, 0.9124], ["Zn", 0.4697, 0.8674, 0.8085], ["O", 0.0203, 0.2374, 0.9113], ["Al", 0.5113, 0.1187, 0.7885], ["Zn", 0.6837, 0.7202, 0.7916], ["O", 0.5031, 0.7304, 0.9147], ["Al", 0.0083, 0.3466, 0.6263], ["Zn", 0.0193, 0.5513, 0.7354], ["Al", 0.3827, 0.1389, 0.8816], ["O", 0.353, 0.6303, 0.8626], ["O", 0.4952, 0.0042, 0.6134], ["O", 0.7968, 0.1833, 0.8588], ["Zn", 0.2843, 0.569, 0.7235], ["O", 0.567, 0.2473, 0.8689], ["Al", 0.6851, 0.3751, 0.8936], ["O", 0.1062, 0.642, 0.8524], ["O", 0.6673, 0.8209, 0.9624], ["O", 0.3489, 0.6838, 0.619], ["Zn", 0.8863, 0.7156, 0.6806], ["Zn", 0.0973, 0.2813, 0.6842], ["Zn", 0.0742, 0.0323, 0.689], ["Zn", 0.5227, 0.3368, 0.6349], ["O", 0.8277, 0.6453, 0.9604], ["O", 0.1644, 0.8294, 0.9615], ["O", 0.6128, 0.9842, 0.6593], ["O", 0.8775, 0.9006, 0.7379], ["O", 0.9835, 0.0745, 0.8508], ["O", 0.6532, 0.2904, 0.9635], ["Zn", 0.3784, 0.5305, 0.6361], ["O", 0.2031, 0.2046, 0.6666], ["Zn", 0.8302, 0.0033, 0.9489], ["Al", 0.8515, 0.5775, 0.7762], ["O", 0.7146, 0.0323, 0.9199], ["Zn", 0.259, 0.0013, 0.9371], ["Zn", 0.913, 0.2491, 0.7224], ["O", 0.1982, 0.516, 0.8106], ["Al", 0.1765, 0.3106, 0.8912], ["O", 0.8377, 0.6742, 0.613], ["O", 0.6722, 0.8036, 0.6901], ["O", 0.503, 0.9716, 0.7698], ["Zn", 0.0094, 0.3232, 0.9452], ["Zn", 0.301, 0.8535, 0.7571], ["Al", 0.7855, 0.9431, 0.7121], ["O", 0.7875, 0.7689, 0.9116], ["O", 0.8303, 0.1771, 0.9634], ["O", 0.5268, 0.7401, 0.7977], ["O", 0.9934, 0.4905, 0.9593], ["O", 0.5441, 0.077, 0.8218], ["O", 0.3808, 0.9651, 0.7167], ["O", 0.9789, 0.9802, 0.9615], ["O", 0.1112, 0.3625, 0.861], ["O", 0.3243, 0.8499, 0.6561], ["O", 0.274, 0.9743, 0.8658], ["Zn", 0.1186, 0.6278, 0.7931], ["Zn", 0.9656, 0.8231, 0.9402], ["O", 0.9657, 0.8289, 0.8552], ["O", 0.0969, 0.8861, 0.9101], ["Zn", 0.9816, 0.849, 0.6279], ["O", 0.4819, 0.5006, 0.961], ["O", 0.1774, 0.3569, 0.9642], ["O", 0.4717, 0.5863, 0.7254], ["Zn", 0.4847, 0.2875, 0.941], ["Zn", 0.8441, 0.5185, 0.629], ["O", 0.1248, 0.3668, 0.7212], ["Al", 0.6733, 0.1529, 0.9436], ["O", 0.1598, 0.6291, 0.7043], ["Zn", 0.2237, 0.8224, 0.694], ["Zn", 0.5146, 0.4669, 0.751], ["O", 0.7061, 0.5724, 0.6917], ["O", 0.9249, 0.1001, 0.6985], ["Al", 0.198, 0.0525, 0.7823], ["O", 0.9554, 0.6576, 0.8057], ["O", 0.2275, 0.1588, 0.7174], ["O", 0.3435, 0.1661, 0.616], ["O", 0.1535, 0.9212, 0.7573], ["O", 0.1609, 0.3454, 0.6141], ["O", 0.6812, 0.5593, 0.7763], ["O", 0.9289, 0.6633, 0.7451], ["O", 0.1134, 0.1514, 0.7757], ["O", 0.688, 0.3479, 0.6143], ["O", 0.632, 0.841, 0.6187], ["Al", 0.9597, 0.2162, 0.8439], ["Al", 0.4867, 0.8636, 0.6338], ["Zn", 0.8044, 0.464, 0.9459], ["Zn", 0.5317, 0.9849, 0.6938], ["Zn", 0.3593, 0.6029, 0.781], ["O", 0.0613, 0.8519, 0.702], ["O", 0.6703, 0.0075, 0.7224], ["O", 0.8559, 0.3845, 0.7109], ["O", 0.7794, 0.3506, 0.8208], ["Al", 0.3264, 0.4907, 0.9484], ["O", 0.5299, 0.0037, 0.9613], ["Zn", 0.9043, 0.5413, 0.8385], ["O", 0.9582, 0.2559, 0.8093], ["O", 0.2568, 0.2059, 0.8845], ["Zn", 0.1759, 0.7881, 0.8846]]}, "definitions": "The barrier for holes is the channel's valence edge less the insulator's, and that for electrons is the insulator's conduction edge less the channel's. By our own rule, the glass's valence edge passes over one filled level for every 20 anions, which in oxides usually puts it 0.2 to 0.7 eV under the highest, and with nitrogen can put it further. Its conduction edge passes over up to as many empty levels that are spread over fewer than ten atoms.", "run_times": ["r²SCAN and HSE06 on the channel's crystal (4 atoms): 11 s on 16 vCPUs (Intel Xeon).", "melt, quench and vibrations of the glass with PET-MAD, 6 runs (129 atoms): 1,602 to 2,040 s each on 4 vCPUs (AMD EPYC, Intel Xeon).", "r²SCAN relaxation of the glass in the DFT code, 6 runs (129 atoms): 251 to 1,633 s each on 16 vCPUs (Intel Xeon).", "levels of the glass in the DFT code, once with HSE06 and twice with dielectric-dependent PBE0, 6 runs (129 atoms): 436 to 1,385 s each on 16 vCPUs (Intel Xeon).", "melt and quench of the insulator on the channel with PET-MAD, 10 runs (319 atoms): 819 to 1,285 s each on 16 vCPUs (AMD EPYC, Intel Xeon).", "r²SCAN relaxation of the stack in the DFT code, 10 runs (409 atoms): 409 to 1,229 s each on 16 vCPUs (Intel Xeon)."]}